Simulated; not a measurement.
{"formula": "Na3Cr3SnS8", "space_group": "R-3m", "property": "electric field gradients and quadrupole couplings", "method": {"name": "r²SCAN", "program": "dft", "known_error": "In our tests on 74 crystals, none a known magnet or with a U, 83 quadrupole couplings lay typically 10% from the measured ones, but small ones can be far off, and in four salts with nearly degenerate d orbitals Fe's Mössbauer splittings were mostly 1.6 to 3 times too large."}, "notes": ["The gradients are for atoms at rest. Vzz is the tensor's principal value of largest size. A coupling is the size of eQVzz/h, for the isotope's tabulated quadrupole moment Q (Stone, IAEA, INDC(NDS)-0833, 2021). A site's number counts its element's sites in the structure's order.", "Spin–orbit coupling is left out, which can move the gradients at and beside Sn. In our tests it moved some heavy elements' by next to nothing, and Bi's in Bi₂Se₃ by over half.", "The remaining notes are on the crystal's structure and ground state.", "r²SCAN can choose the wrong magnetic order, or give one to a crystal that really has none."], "caution": "Some of these results are doubtful; see the notes after them.", "structure": {"cell": {"a": 7.158, "c": 19.733}, "sites": [["Na", "9d", 0.5, 0, 0.5], ["Cr", "9e", 0.5, 0, 0], ["Sn", "3a", 0, 0, 0], ["S", "6c", 0, 0, 0.267], ["S", "18h", 0.1596, 0.8404, 0.5978]], "relaxed_in": "r²SCAN", "starting_structure": "a calculated one from the Alexandria database"}, "values": {"sites": {"Na": {"Vzz_1e21_V_per_m2": -0.38, "asymmetry": 1.0, "isotope": "23Na", "quadrupole_coupling_size_MHz": 0.953, "highest_NQR_line_MHz": 0.55}, "Cr": {"Vzz_1e21_V_per_m2": 0.53, "asymmetry": 0.38, "isotope": "53Cr", "quadrupole_coupling_size_MHz": 1.92, "highest_NQR_line_MHz": 0.981}, "Sn": {"Vzz_1e21_V_per_m2": 0.9, "asymmetry": 0.36}, "S1": {"Vzz_1e21_V_per_m2": -1.66, "asymmetry": 0.08, "isotope": "33S", "quadrupole_coupling_size_MHz": 2.78, "highest_NQR_line_MHz": 1.39}, "S2": {"Vzz_1e21_V_per_m2": 3.94, "asymmetry": 0.65, "isotope": "33S", "quadrupole_coupling_size_MHz": 6.62, "highest_NQR_line_MHz": 3.53}}}, "ground_state": {"method": "r²SCAN", "program": "dft", "energy_above_hull_meV_per_atom": 3, "magnetic_order": "antiferromagnetic"}, "notes_on_the_results": {"notes": ["The gradients are those of the magnetic state, whose order, uneven filling of the orbitals or slight distortion can give a site a gradient or an asymmetry that the structure's symmetry forbids. Where it makes a site's atoms differ, the largest is given. Vzz runs from +0.33 to +0.53 at Cr, from −1.66 to −1.53 at S1 and from +3.58 to +3.94 at S2. An NQR line leaves out the hyperfine field of that order, which would split it.", "Where the asymmetry is near 1, Vzz's sign and axis say little.", "The remaining notes are on the crystal's structure and ground state.", "In its magnetic order, a distortion shifts atoms by up to 0.02 Å, which is averaged out in the structure that is given.", "Without a U, the gap in r²SCAN of a compound with moments on an open d shell can be several times too narrow."]}, "run_times": {"this_property": ["r²SCAN single point with electric field gradients (30 atoms, 100 k-points, spin-polarised): 28 s on 16 vCPUs (AMD EPYC)."]}}